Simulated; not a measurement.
{"material": "amorphous SiO₂/largely crystalline HfO₂ with an oxide layer of 50% Sm and 50% Ti", "family": "dipole layers between amorphous silica and largely crystalline hafnia", "design": {"dopant": "Ti", "codopant": "Sm", "share": 50}, "added_cations_1e14_per_cm2": {"Sm": 3.63, "Ti": 3.63}, "method": "Learned potentials made this structure. NEP89 quenched the two films, and PET-MAD relaxed them, and then, with every mass set to 25 u, melted the middle of the stack at 5000 K, held it at 3200 K for 4.5 ps, cooled it to 1400 K in 9 ps and then to 100 K, and relaxed it. r²SCAN in our DFT code at 500 eV (PAW, Γ point, dipole correction) then relaxed it for up to 12 steps, towards 0.12 eV/Å. Atoms tagged 0 stayed where the potentials put them, and those tagged 2 moved as one body. The undoped stacks' and crystalline oxides' values were calculated beforehand in our DFT code, with the same PAW files. A threshold shift is the vacuum step of a blank, which is the same stack with a layer of HfO₂, less this stack's. The learned potential is poor for open 4f shells, so it melted Y in place of Sm, and only the DFT relaxation tells the two apart. There Sm is trivalent, with its 4f electrons held in the core, so their levels are left out of the gap.", "check_against_measurements": "This method missed its check: for six elements, differences between mean shifts were 0.32 V off, where 0.25 was allowed and predicting no change gives 0.44. That supports a large change's direction, and not its size. The other quantities are unchecked. No measured shift was compared for Sm. Measured with Ti alone, in other stacks: about +0.25 V for 1 nm of its oxide (Maeng et al., Applied Physics Letters 96, 082905, 2010).", "limits": "There is no silicon channel, gate metal or fixed charge, and the layer was put at the interface by hand. The potentials have no explicit long-range electrostatics. PET-MAD's energies favour large dipoles more than r²SCAN's do, so it probably exaggerates differences between layers. The slab's free faces can set its gap. The melt's height is fixed by an assumed volume for each oxide, which the added thickness mostly repeats.", "note": "This is one small glass. Its step scatters from glass to glass by 0.6 to 1.2 V, depending on the layer, so only the mean of many is a prediction. A state's shares are as our DFT code divides it among the atoms, and another division would give other shares.", "caution": "Some of these results are doubtful; see the notes after them.", "zero_of_the_shifts": "The blank only adds HfO₂ to HfO₂, which should shift nothing, yet its vacuum step lies 0.26 ± 0.05 V from that of the stack with no layer, for an unknown cause. So the zero of these shifts is unsure by about that much, and those from the blank were mostly more negative than the measured ones. This layer's mean shift is negative from the blank and positive from the stack with no layer, so the calculation doesn't show which way it moves a threshold.", "threshold_shift_of_all_cells_V": {"mean": -0.202, "standard_error": 0.065, "cells": 126, "mean_from_the_stack_with_no_layer": 0.062}, "r2SCAN": {"vacuum_step_hafnia_less_silica_eV": -0.92, "slab_gap_eV": 3.294, "highest_filled_state_shares": {"O": 0.95, "Si": 0.0, "Hf": 0.04, "Ti": 0.01, "Sm": 0.0}, "lowest_empty_state_shares": {"O": 0.2, "Si": 0.0, "Hf": 0.05, "Ti": 0.75, "Sm": 0.0}, "threshold_shift_V": -1.079, "largest_force_left_eV_per_angstrom": 0.116, "dopants": {"Sm": {"effective_coordination_number": 5.0, "oxygen_bond_angstrom": 2.307, "share_of_its_oxygens_on_Si": 0.39, "share_of_its_oxygens_on_Hf": 0.67}, "Ti": {"effective_coordination_number": 4.52, "oxygen_bond_angstrom": 1.89, "share_of_its_oxygens_on_Si": 0.05, "share_of_its_oxygens_on_Hf": 0.95}}, "Si_O_Si_bridges": 45, "oxygens_on_one_Si": 6, "O_O_bonds": 0}, "HSE06_on_that_structure": {"vacuum_step_hafnia_less_silica_eV": -1.016, "slab_gap_eV": 4.585}, "structure_from_the_learned_potentials": {"cell_angstrom": [10.5, 10.5, 29.0], "elements": "O O O O Si O O Si O O O Si O O Si O O Si O O O O O O O O O O Si O Si O Si O O Si O Si O O O O Si O Si O O Si O O Si Si Si O O Si O O O O O Si Si O Si Si O Si Si Si O O O O O O O O O O O Hf Hf O Hf Hf O O O O O O O O O O O O O Hf O Hf O Hf O O O Hf O O O O Hf O O O O O Hf O Hf O Hf Hf Hf Hf Hf Hf Hf Hf O O O Hf Hf O O Hf O O O Hf O Hf O O O O O O O Ti Sm Ti Ti O Sm O O O Sm O O Ti Sm O", "tags": "1011110101001111001100110100100110001000100101010101011100000001010010011121111122212121112221212222221212111222111122121121111121221222222211121111111111111111111111", "positions_angstrom": [[1.279, 1.912, 9.9], [8.316, 8.392, 5.42], [4.607, 3.843, 11.797], [0.864, 0.184, 11.986], [1.366, 1.71, 11.493], [0.298, 2.746, 12.157], [6.318, 6.711, 5.241], [4.408, 2.272, 11.61], [1.421, 1.264, 5.495], [5.286, 1.437, 12.656], [6.534, 1.057, 5.92], [5.37, 5.598, 5.933], [3.705, 9.996, 10.016], [3.942, 5.311, 9.816], [8.891, 7.684, 10.78], [8.677, 1.547, 11.659], [9.181, 1.003, 5.561], [1.27, 0.757, 8.792], [7.361, 1.085, 14.232], [8.571, 3.957, 12.736], [0.269, 9.429, 5.696], [5.67, 9.144, 5.728], [7.557, 7.774, 11.746], [3.4, 7.59, 8.929], [2.613, 5.385, 7.536], [6.276, 10.106, 10.455], [7.86, 4.992, 8.097], [8.038, 2.604, 7.278], [3.562, 5.073, 11.428], [3.978, 0.631, 5.696], [2.709, 4.539, 6.152], [9.138, 6.312, 9.968], [3.602, 8.407, 10.31], [3.137, 3.019, 6.449], [5.168, 0.045, 7.993], [8.206, 8.943, 8.32], [1.004, 9.843, 9.577], [0.126, 0.5, 6.079], [1.202, 4.577, 5.56], [2.591, 0.856, 7.865], [2.86, 1.898, 12.034], [9.595, 8.329, 7.742], [6.825, 8.054, 6.002], [5.0, 8.024, 11.057], [2.78, 1.459, 6.364], [4.818, 1.796, 10.1], [8.992, 4.563, 5.758], [6.312, 8.849, 11.52], [10.44, 6.802, 5.767], [5.041, 0.304, 15.084], [10.389, 5.257, 6.24], [0.96, 9.261, 11.099], [3.793, 6.082, 8.377], [10.24, 8.265, 11.467], [9.318, 3.748, 10.058], [5.94, 0.46, 13.731], [3.939, 5.173, 5.264], [8.042, 10.459, 7.755], [7.034, 8.044, 7.631], [0.086, 0.824, 7.691], [4.993, 6.322, 7.334], [9.786, 8.22, 6.126], [7.77, 4.099, 6.748], [8.43, 8.933, 9.862], [9.235, 4.966, 8.967], [5.055, 0.272, 9.586], [6.305, 4.276, 6.089], [5.329, 0.082, 6.37], [9.191, 3.047, 11.547], [7.97, 1.132, 6.643], [10.423, 5.112, 7.875], [2.308, 8.372, 11.308], [7.663, 8.327, 18.701], [9.404, 7.556, 16.302], [5.796, 7.061, 23.705], [10.331, 8.814, 18.179], [9.91, 3.523, 20.137], [7.546, 5.58, 18.444], [1.965, 3.614, 19.716], [10.091, 0.177, 16.506], [8.559, 1.809, 21.942], [1.839, 8.806, 23.331], [4.425, 0.058, 22.232], [7.417, 10.024, 16.569], [9.672, 3.559, 22.231], [9.083, 6.97, 18.244], [5.837, 5.304, 21.749], [9.627, 9.335, 14.282], [2.395, 3.878, 16.956], [2.355, 7.857, 16.729], [8.238, 7.055, 23.757], [2.986, 0.057, 23.755], [3.31, 5.308, 21.943], [0.591, 2.241, 14.735], [0.545, 7.059, 23.703], [4.594, 3.498, 20.058], [5.796, 3.557, 23.706], [0.588, 8.805, 21.746], [2.986, 3.557, 23.759], [1.838, 5.307, 23.331], [8.237, 0.056, 23.755], [7.091, 8.806, 23.332], [7.459, 6.328, 14.624], [1.839, 1.805, 23.331], [2.075, 10.379, 15.966], [0.587, 5.308, 21.745], [4.707, 0.133, 20.155], [8.644, 3.633, 18.359], [7.125, 3.526, 19.755], [3.309, 1.808, 21.942], [8.561, 8.806, 21.942], [8.558, 5.308, 21.941], [1.046, 1.549, 16.526], [2.794, 5.644, 14.99], [5.081, 7.044, 20.048], [7.142, 10.487, 19.693], [8.237, 3.559, 23.758], [5.837, 1.799, 21.749], [3.793, 9.317, 16.191], [0.586, 1.798, 21.747], [5.817, 5.194, 19.533], [8.024, 3.556, 16.242], [7.089, 1.805, 23.333], [5.759, 8.963, 19.548], [0.937, 1.862, 19.672], [8.565, 10.19, 18.18], [2.861, 5.878, 17.096], [0.499, 8.827, 15.79], [4.424, 3.558, 22.235], [6.08, 1.736, 19.639], [2.986, 7.057, 23.756], [5.837, 8.805, 21.748], [4.481, 5.087, 17.97], [9.675, 0.058, 22.23], [7.089, 5.307, 23.333], [3.309, 8.807, 21.942], [0.546, 3.559, 23.701], [4.424, 7.059, 22.232], [5.797, 0.058, 23.704], [0.545, 0.057, 23.703], [1.962, 6.134, 18.891], [8.499, 4.738, 14.609], [4.477, 8.002, 14.861], [9.675, 7.058, 22.23], [1.682, 8.146, 14.197], [5.064, 2.167, 17.873], [7.8, 1.696, 18.165], [4.825, 9.104, 17.798], [2.412, 1.653, 18.167], [6.27, 9.488, 13.05], [2.076, 4.628, 11.809], [3.452, 3.175, 18.364], [1.424, 4.161, 13.868], [0.722, 5.165, 19.714], [3.154, 7.128, 13.96], [3.845, 6.314, 12.445], [6.662, 1.613, 16.323], [10.338, 5.212, 14.662], [10.084, 6.984, 20.079], [10.36, 2.279, 18.018], [9.538, 0.892, 13.612], [10.11, 5.145, 18.157], [9.855, 0.076, 20.045], [0.604, 9.169, 19.827], [7.771, 8.379, 14.977], [1.826, 10.357, 19.768]]}, "structure_after_r2SCAN": {"cell_angstrom": [10.5, 10.5, 29.0], "elements": "O O O O Si O O Si O O O Si O O Si O O Si O O O O O O O O O O Si O Si O Si O O Si O Si O O O O Si O Si O O Si O O Si Si Si O O Si O O O O O Si Si O Si Si O Si Si Si O O O O O O O O O O O Hf Hf O Hf Hf O O O O O O O O O O O O O Hf O Hf O Hf O O O Hf O O O O Hf O O O O O Hf O Hf O Hf Hf Hf Hf Hf Hf Hf Hf O O O Hf Hf O O Hf O O O Hf O Hf O O O O O O O Ti Sm Ti Ti O Sm O O O Sm O O Ti Sm O", "tags": "1011110101001111001100110100100110001000100101010101011100000001010010011121111122212121112221212222221212111222111122121121111121221222222211121111111111111111111111", "positions_angstrom": [[1.322, 1.91, 9.885], [8.316, 8.392, 5.42], [4.695, 3.838, 11.778], [0.999, 0.143, 11.956], [1.416, 1.693, 11.47], [0.324, 2.718, 12.096], [6.318, 6.711, 5.241], [4.446, 2.277, 11.58], [1.421, 1.264, 5.495], [5.303, 1.422, 12.618], [6.534, 1.057, 5.92], [5.37, 5.598, 5.933], [3.738, 9.986, 10.024], [4.073, 5.3, 9.761], [8.933, 7.666, 10.778], [8.83, 1.372, 11.465], [9.181, 1.003, 5.561], [1.27, 0.757, 8.792], [7.392, 0.82, 14.042], [8.511, 3.718, 12.652], [0.269, 9.429, 5.696], [5.67, 9.144, 5.728], [7.614, 7.777, 11.775], [3.334, 7.579, 8.871], [2.613, 5.385, 7.536], [6.309, 10.105, 10.411], [7.86, 4.992, 8.097], [8.038, 2.604, 7.278], [3.661, 5.06, 11.345], [3.978, 0.631, 5.696], [2.709, 4.539, 6.152], [9.148, 6.29, 9.978], [3.638, 8.383, 10.235], [3.137, 3.019, 6.449], [5.168, 0.045, 7.993], [8.206, 8.943, 8.32], [1.034, 9.827, 9.546], [0.126, 0.5, 6.079], [1.202, 4.577, 5.56], [2.591, 0.856, 7.865], [2.896, 1.941, 12.025], [9.595, 8.329, 7.742], [6.825, 8.054, 6.002], [5.097, 7.93, 10.81], [2.78, 1.459, 6.364], [4.828, 1.8, 10.069], [8.992, 4.563, 5.758], [6.331, 8.79, 11.403], [10.44, 6.802, 5.767], [5.046, 0.193, 14.982], [10.389, 5.257, 6.24], [1.037, 9.23, 11.059], [3.793, 6.082, 8.377], [10.303, 8.249, 11.404], [9.326, 3.714, 10.008], [5.906, 0.333, 13.613], [3.939, 5.173, 5.264], [8.042, 10.459, 7.755], [7.034, 8.044, 7.631], [0.086, 0.824, 7.691], [4.993, 6.322, 7.334], [9.786, 8.22, 6.126], [7.77, 4.099, 6.748], [8.415, 8.894, 9.862], [9.235, 4.966, 8.967], [5.074, 0.275, 9.577], [6.305, 4.276, 6.089], [5.329, 0.082, 6.37], [9.222, 2.909, 11.443], [7.97, 1.132, 6.643], [10.423, 5.112, 7.875], [2.37, 8.329, 11.253], [7.866, 8.137, 18.527], [9.503, 7.374, 16.124], [6.036, 6.862, 23.525], [10.527, 8.655, 17.953], [10.139, 3.339, 19.96], [7.771, 5.389, 18.296], [2.176, 3.407, 19.545], [10.183, 0.048, 16.23], [8.799, 1.611, 21.763], [2.079, 8.608, 23.152], [4.665, -0.141, 22.052], [7.532, 9.868, 16.452], [9.913, 3.361, 22.052], [9.277, 6.781, 18.055], [6.077, 5.106, 21.569], [9.729, 9.108, 14.105], [2.598, 3.733, 16.802], [2.537, 7.656, 16.566], [8.478, 6.857, 23.578], [3.226, -0.141, 23.576], [3.55, 5.109, 21.764], [0.803, 2.107, 14.612], [0.786, 6.861, 23.524], [4.81, 3.318, 19.894], [6.036, 3.358, 23.527], [0.829, 8.607, 21.567], [3.227, 3.358, 23.58], [2.078, 5.108, 23.152], [8.478, -0.142, 23.576], [7.331, 8.608, 23.153], [7.434, 6.086, 14.551], [2.079, 1.606, 23.152], [2.167, 10.168, 15.846], [0.827, 5.109, 21.565], [4.936, -0.06, 19.976], [8.862, 3.44, 18.232], [7.34, 3.334, 19.604], [3.55, 1.61, 21.763], [8.801, 8.608, 21.763], [8.798, 5.11, 21.762], [1.214, 1.357, 16.368], [3.055, 5.509, 14.882], [5.307, 6.845, 19.88], [7.372, 10.291, 19.542], [8.478, 3.36, 23.579], [6.077, 1.601, 21.57], [3.914, 9.16, 16.123], [0.826, 1.6, 21.568], [6.045, 5.0, 19.378], [8.26, 3.38, 16.104], [7.33, 1.607, 23.154], [5.993, 8.755, 19.389], [1.158, 1.642, 19.502], [8.748, 10.021, 18.0], [3.106, 5.706, 16.968], [0.58, 8.65, 15.602], [4.664, 3.36, 22.056], [6.294, 1.528, 19.489], [3.227, 6.858, 23.577], [6.078, 8.606, 21.569], [4.724, 4.906, 17.809], [9.915, -0.14, 22.05], [7.33, 5.108, 23.154], [3.55, 8.609, 21.762], [0.786, 3.361, 23.521], [4.665, 6.861, 22.053], [6.037, -0.14, 23.525], [0.786, -0.141, 23.524], [2.199, 5.944, 18.754], [8.576, 4.582, 14.476], [4.7, 7.904, 14.797], [9.915, 6.859, 22.05], [1.834, 8.006, 14.055], [5.226, 1.982, 17.757], [8.0, 1.52, 18.028], [5.004, 8.885, 17.672], [2.613, 1.473, 17.977], [6.085, 9.366, 12.913], [2.167, 4.61, 11.631], [3.638, 3.006, 18.228], [1.607, 4.087, 13.771], [0.93, 4.988, 19.543], [3.344, 7.043, 13.918], [3.963, 6.303, 12.345], [6.786, 1.513, 16.17], [10.389, 5.151, 14.413], [10.312, 6.807, 19.883], [10.544, 2.043, 17.877], [9.635, 0.76, 13.572], [10.334, 4.959, 17.976], [10.085, -0.119, 19.864], [0.804, 8.957, 19.63], [7.74, 8.212, 14.778], [2.04, 10.132, 19.54]]}, "notes_on_the_results": {"known_limit": "Where our DFT code holds a lanthanide's 4f shell in the core, it uses pslibrary's PAW files with an added f projector. That projector was set by agreement with VASP, so a repeat in VASP isn't wholly independent. "}, "run_times": ["melt and quench of 2 cells with the learned potential PET-MAD, 64 runs (166 atoms): 2,433 to 7,972 s each on 4 vCPUs (AMD EPYC, Intel Xeon).", "r²SCAN relaxation in our DFT code, 128 runs (166 atoms): 126 to 1,040 s each on 16 vCPUs (AMD EPYC, Intel Xeon).", "HSE06 single point in our DFT code, 4 runs (166 atoms): 474 to 921 s each on 16 vCPUs (AMD EPYC)."]}